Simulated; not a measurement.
{"formula": "NpTe", "space_group": "Pm-3m", "property": "magnetic ground state among collinear orders", "method": {"name": "r²SCAN+rVV10", "program": "dft", "known_error": "On compounds of Ce, Yb and the actinides in our tests, it told rightly whether a magnet has a net moment or is an antiferromagnet in 29 of 41, and gave moments to 30 of 43 that have no magnetic order."}, "notes": ["The moments are spins alone, and a site's is that within a sphere whose radius is about 0.4 of its atom's shortest bond.", "The values with spin–orbit coupling rest on a further run, with no atom moved and the spins started along c. All the others leave it out.", "The polarisation is averaged over about 0.1 eV.", "A real form can lie above another if it is made at high pressure or temperature. DFT can also misrank two forms, as r²SCAN puts rutile above anatase, and hcp Co above bcc.", "A partly filled 5f shell has several states in r²SCAN, and a calculation can end in one that is up to 0.1 eV per atom above the lowest, with another gap and another ranking of the magnetic orders. In our tests, r²SCAN's volumes for metals with moments on uranium, plutonium or americium ran from 6% too small to 15% too large.", "The moments on neptunium are the spins alone, without the orbital moment, which opposes the spin and is usually as large or larger. The real moments on neptunium, and their order, may be quite different, and in many such metals they vanish.", "The fillings of the 5f orbitals in these states weren't compared, so some of the difference between them may not be a coupling of the spins.", "DFT can miss strong correlation in the 5f bands of neptunium, so the real states at the Fermi level may be quite different.", "r²SCAN+rVV10 can give a metal moments that are too large, or that the real one lacks, and can choose the wrong order."], "caution": "Some of these results are doubtful; see the notes after them.", "structure": {"cell": {"a": 3.826}, "sites": [["Np", "1a", 0, 0, 0], ["Te", "1b", 0.5, 0.5, 0.5]], "relaxed_in": "r²SCAN+rVV10", "starting_structure": "a calculated one from the Materials Project"}, "values": {"magnetic_order": "ferromagnetic", "kind_of_order_is_decided_in_this_method": true, "net_moment_μB_per_formula_unit": 4.93, "magnetisation_T": 1.03, "site_moments_μB": {"Np": 4.26, "Te": -0.06}, "spin_polarisation_at_fermi_level_percent": 52, "with_spin_orbit": {"sizes_of_spin_moments_μB": {"Np": 4.12}, "net_spin_moment_μB_per_formula_unit": 4.81}, "without_it_on_the_same_k_points": {"sizes_of_spin_moments_μB": {"Np": 4.26}, "net_spin_moment_μB_per_formula_unit": 4.93}, "list_of_orders_from_another_structure_or_filling": [{"order": "parallel spins", "energy_meV_per_magnetic_atom": 0}, {"order": "spins opposed in 1/3 of the Np–Np pairs at 3.83 Å, all at 6.55 Å and all at 6.65 Å", "energy_meV_per_magnetic_atom": 128}, {"order": "spins opposed in 2/3 of the Np–Np pairs at 3.83 Å, none at 6.55 Å and none at 6.65 Å", "energy_meV_per_magnetic_atom": 232}, {"order": "spins opposed in all of the Np–Np pairs at 3.83 Å, all at 6.55 Å and all at 6.65 Å", "energy_meV_per_magnetic_atom": 254}]}, "ground_state": {"method": "r²SCAN+rVV10", "program": "dft", "energy_above_hull_meV_per_atom": 27}, "notes_on_the_results": {"notes": ["By their coarse meshes of k-points, the list's energies can be several meV off.", "The runs in the list of orders had another structure, spin state or filling of the orbitals than the ground state, so their energies don't measure the coupling of its spins.", "The crystal lies 27 meV per atom above another structure of this formula, one from the Materials Project in space group Fm-3m.", "The pairs that Te bridges at over 140° are Np–Te–Np at 6.63 Å (180°).", "This is the lowest state found from 17 collinear starts. The list's distances and energies, per Np, are from rougher runs with fewer k-points, on one structure close to the final one. With the two compared states relaxed and with the full k-points, the best other state lies 123 meV per Np higher.", "Parallel spins gain 283 meV per Np on leaving the crystal's symmetry, under which the electrons share a degenerate level's orbitals equally. That comes from filling some of those orbitals rather than others, together with the distortion, and mostly from the filling if the atoms hardly move.", "Spin–orbit coupling, which the search of orders leaves out, splits an f shell's levels by itself, so the real crystal may gain nothing by distorting.", "A distortion to a lower symmetry strains the crystal by up to 1.1%, which is averaged out in the structure that is given. Before that averaging, Np has 8 Te (2 at 3.28 and 6 at 3.33 Å)."]}}